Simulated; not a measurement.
{"step": "Ge–H + H on an anion → bare Ge + H₂, in a cell of charge +1", "site": "a dangling bond on Ge, backed by two O and one Ge", "place": "1.1 Å into the amorphous GeO₂ from interface 1, Ge(001) under GeO₂", "stack": "GeO₂ on Ge(001) (model 2)", "model": "The clean cell has 192 atoms and is 11.4 × 11.4 Å in the plane. It repeats 18 Å of Ge and 10 Å of amorphous GeO₂, with no vacuum. In the plane the Ge has r²SCAN's lattice constant (a = 5.677 Å). The film is one small, fully bonded network of about 3.7 g/cm³, which stands in for the glass. The channel's atoms with one, two and three bonds to O number 3, 6 and 1 at interface 1, and 3, 3 and 4 at interface 2. The cell is one of 48 networks that were annealed by switching bonds under a model of springs, with four H atoms on chosen sorts of site. The learned potential PET-MAD relaxed the lowest, and r²SCAN chose among eight for a low energy, a clean gap, a small field in the channel and a usual density. The cell was aged until 47 anneals and pushes with PET-MAD proposed nothing that r²SCAN put 0.01 eV lower. r²SCAN then relaxed its atoms and its period. A real interface has many local structures, and this is only one.", "method": "Plane-wave PAW DFT in our DFT code, with waves that fade out about a cutoff of 510 eV and end at 561, the one k-point (¼, ¼, ¼) and 0.01 eV of Gaussian smearing. A model of springs sketched routes for this step, with its possible partners and the sides from which they meet. PET-MAD and another learned potential followed those, and proposed 6 routes. The meta-GGA r²SCAN took a single point at each one's top, and relaxed the ends of each, with all atoms free in a fixed lattice. It ran a climbing-image nudged elastic band of five inner images on 2 of them, and the one with about the lowest top is given, with a preference for the named bonds and for low ends. The screened hybrid HSE06 then relaxed that route's ends and band again. The values in the double range-separated hybrid HISS are single points on HSE06's structures. A charge's periodic images are removed by this study's own solution of Komsa and Pasquarello's model for layered dielectrics. A band edge is the bulk's in the same functional, lined up by the potential in its layer. Every functional's start, top and end were solved with a search for lower electronic states. This is one step at one site of one model, and another mechanism can be lower. The energies have no vibrations, tunnelling or temperature.", "known_errors": "Against 10 measured activation energies of H₂'s reaction with dangling bonds and of the H's loss, with zero-point terms, HSE06 was 0.35 eV off on average (16% of their size). That missed our marks, but beat predicting no change between like cases. The others' mean misses were: HISS 0.36 eV (17%), r²SCAN 0.39 eV (18%). At the Si and Ge of a channel, its barriers counted from H₂ in the gas were on average 0.33 eV too low (21%), and its energies to free an H atom 0.48 eV too high (18%). Some of the measured barriers count from H₂ dissolved in the oxide, which could move that first error by 0.1 eV (6%) either way. Those are all in Si, SiGe, SiC or SiO₂, and no other material's, passivant's or step's energy was checked. This stack's HSE06 barrier for holes from Ge into amorphous GeO₂, as a mean over its interfaces, is 0.71 eV (18%) under the median of 3 laboratories' measurements, which span 0.9 eV. In 162 cases drawn at random, a wider search from another seed found a top over 0.1 eV lower in r²SCAN for 11, by up to 1.05 eV (65% of its barrier). In 124 cases, VASP's r²SCAN barrier on the same structures differed by 0.01 eV on average (0.9%). A site alone was relaxed once from the clean stack's structure, with no search for lower forms. ", "notes": ["In HSE06 and r²SCAN the step between the relaxed ends differs from its name, as Ge99–O138 also forms."], "conventions": "The reaction energy is the end's less the start's. Each is this route's own local minimum, with the reactants or the products side by side, and their lowest form can lie well under it. Atoms keep their numbers in the clean stack, but for added ones and the site's own H, which follow those, and z runs across the layers. Each near atom is given in one periodic image, so a bond may cross the cell's edge. An IAO charge is an atom's charge in our DFT code's intrinsic atomic orbitals. This thin cell's gap is wider than the bulk's, so it can hold a carrier on atoms that it would leave in a thick layer.", "bonds_in_HSE06": {"broken": ["Ge99–H193", "O165–H194"], "formed": ["Ge99–O138", "H193–H194"]}, "barrier_eV": {"HSE06": 1.53, "HISS": 1.69, "r²SCAN": 1.42}, "reverse_barrier_eV": {"HSE06": 0.56, "HISS": 0.66, "r²SCAN": 0.5}, "reaction_energy_eV": {"HSE06": 0.97, "HISS": 1.03, "r²SCAN": 0.92}, "eV over the neutral dangling bond alone, H₂ in the gas and a hole at the valence edge of Ge": {"start": {"HSE06": -1.52, "HISS": -1.8, "r²SCAN": -1.24}, "top": {"HSE06": 0.01, "HISS": -0.11, "r²SCAN": 0.18}, "end": {"HSE06": -0.56, "HISS": -0.77, "r²SCAN": -0.31}}, "agreement_of_the_functionals": {"spread_of_the_barrier": "0.27 eV, or 18% of HSE06's barrier", "all_give_the_reaction_energy_one_sign": true}, "paths": {"HSE06": {"distance_along_it_angstrom": [0.0, 1.37, 2.53, 3.94, 5.34, 5.99, 8.28], "uncorrected_energy_eV": [0.0, 0.06, 0.43, 1.53, 1.07, 1.06, 1.05], "lengths_angstrom": {"Ge99–O138": [3.24, 3.19, 3.13, 2.86, 1.98, 1.97, 1.95], "Ge99–H193": [1.52, 1.52, 1.53, 1.8, 2.68, 2.7, 2.87], "O165–H194": [1.0, 1.05, 1.92, 2.28, 2.41, 2.44, 2.51], "O166–H194": [1.69, 1.45, 0.98, 1.48, 2.33, 2.54, 2.65], "H193–H194": [2.45, 2.43, 2.11, 0.88, 0.75, 0.75, 0.75]}}, "r²SCAN": {"distance_along_it_angstrom": [0.0, 1.73, 2.36, 3.95, 5.59, 7.04, 8.66], "uncorrected_energy_eV": [0.0, 0.06, 0.21, 1.42, 1.01, 1.05, 1.0], "lengths_angstrom": {"Ge99–O138": [3.22, 3.18, 3.12, 2.85, 1.99, 1.98, 1.96], "Ge99–H193": [1.52, 1.52, 1.52, 1.81, 2.7, 2.76, 2.87], "O165–H194": [1.0, 1.06, 1.5, 2.3, 2.43, 2.47, 2.5], "O166–H194": [1.69, 1.44, 1.04, 1.51, 2.52, 2.49, 2.63], "H193–H194": [2.46, 2.42, 2.39, 0.87, 0.75, 0.75, 0.75]}}}, "hydrogen's_vibrations_in_r²SCAN": {"moving_atoms_with_all_others_held": ["H193", "H194"], "harmonic_modes_per_cm": {"start": [634, 763, 786, 1171, 2119, 2948], "top": ["213i", 528, 876, 1099, 1297, 2483], "end": [168, 288, 340, 413, 439, 4339]}, "zero_point_energy_to_add_eV": {"barrier": {"H": -0.133, "D": -0.094}, "reverse_barrier": {"H": 0.018, "D": 0.013}, "reaction_energy": {"H": -0.151, "D": -0.107}}}, "rates": {"about": "Estimates as (kT/h) exp(−barrier/kT), with any zero-point term above, and with no entropy or tunnelling. They are for atoms that already lie as at that end, so the supply of a reactant isn't in them. A barrier under 0.15 eV has none, nor has a path with no top between its ends, or an end that is held or that lies over a dip. The isotope ratio is from the harmonic partition functions of the modes above. An error of 0.1 eV is a factor of 18 at 125 °C, and of 6 at 400 °C.", "forward at 125 °C": {"log10_per_second": {"HSE06": -4.8, "HISS": -6.8, "r²SCAN": -3.4}, "spread_in_decades": 3.4, "rate_over_that_with_D_for_every_moving_H": 3.2}, "forward at 400 °C": {"log10_per_second": {"HSE06": 2.7, "HISS": 1.5, "r²SCAN": 3.5}, "spread_in_decades": 2.0, "rate_over_that_with_D_for_every_moving_H": 2.1}, "reverse at 125 °C": {"log10_per_second": {"HSE06": 5.6, "HISS": 4.3, "r²SCAN": 6.4}, "spread_in_decades": 2.1, "rate_over_that_with_D_for_every_moving_H": 1.8}, "reverse at 400 °C": {"log10_per_second": {"HSE06": 8.8, "HISS": 8.1, "r²SCAN": 9.3}, "spread_in_decades": 1.2, "rate_over_that_with_D_for_every_moving_H": 1.8}}, "electrons_in_HSE06": {"gap of Ge, eV": 0.67, "start": {"iao_charges": {"H193": -0.04, "H194": 0.4, "Ge99": 0.89, "O166": -0.82}}, "top": {"iao_charges": {"H193": -0.07, "H194": 0.24, "Ge99": 1.09, "O166": -0.77}}, "end": {"iao_charges": {"H193": -0.01, "H194": 0.03, "Ge99": 1.17, "O166": -0.82}}}, "ends_in_HSE06": {"start": [{"atom": "H193", "bonds_angstrom": {"Ge99": 1.523}}, {"atom": "H194", "bonds_angstrom": {"O165": 0.997}}, {"atom": "Ge99", "bonds_angstrom": {"H193": 1.523, "O133": 1.747, "O165": 1.924, "Ge96": 2.446}, "bond_angles_degrees": [93.5, 99.1, 100.3, 117.5, 118.0, 126.1]}, {"atom": "O166", "bonds_angstrom": {"Ge91": 1.759, "Ge108": 1.771}, "bond_angles_degrees": [133.0]}], "end": [{"atom": "H193", "bonds_angstrom": {"H194": 0.747}}, {"atom": "H194", "bonds_angstrom": {"H193": 0.747}}, {"atom": "Ge99", "bonds_angstrom": {"O133": 1.716, "O165": 1.763, "O138": 1.95, "Ge96": 2.435}, "bond_angles_degrees": [83.7, 102.6, 104.4, 115.2, 116.6, 130.8]}, {"atom": "O166", "bonds_angstrom": {"Ge91": 1.724, "Ge108": 1.735}, "bond_angles_degrees": [139.7]}]}, "near_atoms_in_HSE06_angstrom": {"start": {"H194": [0.86, -0.88, -1.08], "H193": [-0.97, 0.56, -0.31], "O166": [1.28, -0.92, 0.56], "Ge99": [-1.33, -0.03, -1.66], "O165": [0.43, -0.72, -1.97], "Ge108": [0.27, -1.94, 1.59], "O154": [1.33, 2.35, -0.1], "O140": [-0.62, -2.76, 0.32], "Ge91": [3.01, -0.58, 0.52], "O189": [-0.58, -0.85, 2.64], "O133": [-2.22, -1.54, -1.67], "O135": [-3.61, 0.49, -0.44], "Ge130": [-2.22, -2.64, -0.32], "O139": [3.52, 1.0, 1.03], "O134": [3.41, -0.76, -1.16], "Ge126": [0.98, -1.77, -3.4], "Ge115": [-3.74, -0.26, 1.14], "O143": [3.67, -1.92, 1.38], "O185": [-1.07, 3.53, 0.42], "O190": [0.93, -3.28, 2.46], "Ge96": [-2.45, 1.14, -3.49], "O144": [-3.04, 0.86, 2.23], "O104": [2.56, -0.76, 3.59], "O138": [-0.62, -2.31, -3.84], "O152": [1.86, -3.12, -2.72], "O172": [-3.56, 2.24, -2.6]}, "top, those over 0.1 Å from the start": {"H194": [0.0, 0.0, 0.0], "H193": [-0.71, 0.43, -0.28], "O166": [1.08, -0.74, 0.7], "Ge99": [-1.09, -0.25, -1.9], "O165": [0.57, -0.74, -2.08], "Ge108": [0.2, -1.95, 1.69], "O154": [1.03, 2.54, 0.06], "O140": [-0.66, -2.79, 0.42], "Ge91": [2.82, -0.54, 0.43], "O189": [-0.68, -0.88, 2.74], "O135": [-3.36, 0.62, -0.14], "O139": [3.31, 1.06, 0.86], "Ge115": [-3.83, -0.34, 1.23], "O143": [3.41, -1.87, 1.37], "O185": [-1.34, 3.97, 0.16], "O144": [-3.5, 0.46, 2.72], "O138": [-0.61, -2.23, -3.9], "O152": [1.84, -3.19, -2.83], "O172": [-3.45, 2.18, -2.47]}, "end, those over 0.1 Å from the start": {"H194": [-0.56, 0.68, -0.27], "H193": [-1.26, 0.95, -0.26], "O166": [1.38, -0.77, 0.82], "Ge99": [-1.2, -0.7, -2.61], "O165": [0.47, -0.73, -2.06], "O154": [1.48, 2.36, -0.18], "O140": [-0.57, -2.65, 0.32], "O133": [-2.35, -1.47, -1.59], "O135": [-4.19, 0.26, -0.26], "Ge130": [-2.2, -2.57, -0.24], "O139": [3.71, 1.02, 0.92], "Ge126": [1.19, -1.72, -3.35], "Ge115": [-3.77, -0.28, 1.33], "O143": [3.91, -1.85, 1.26], "O185": [-0.92, 3.49, 0.49], "Ge96": [-2.5, 1.08, -3.64], "O144": [-2.94, 1.02, 2.09], "O138": [-0.61, -2.11, -3.82], "O152": [1.82, -3.23, -2.77], "O172": [-3.24, 2.02, -2.33]}}, "other_routes_in_r²SCAN": ["Its top lies 0.06 eV over the given one's, and in it Ge99–O138 also forms."], "run_times": ["r²SCAN relaxation in our DFT code (192 atoms): 68 s on 16 vCPUs (AMD EPYC).", "r²SCAN single point with a search for lower states in our DFT code, 5 runs (191 to 193 atoms): 164 to 499 s each on 16 vCPUs (AMD EPYC, Intel Xeon, Intel Xeon 6975P-C).", "sketches of the reaction's routes from a model of springs: 3 s on 2 vCPUs (AMD EPYC).", "searches for saddles and their ends with a learned potential, and not DFT (193 atoms): 26 s on one shared H100.", "r²SCAN single point in our DFT code, 6 runs (193 atoms): 49 to 155 s each on 16 vCPUs (AMD EPYC, Intel Xeon).", "r²SCAN relaxation of a reaction's end in our DFT code, 13 runs (191 to 193 atoms): 110 to 585 s each on 16 vCPUs (AMD EPYC, Intel Xeon).", "search of the reaction's routes with the learned potential PET-MAD (193 atoms): 633 s on 16 vCPUs (Intel Xeon).", "r²SCAN elastic band in our DFT code, 2 runs (193 atoms): 629 to 1,590 s each on 32 vCPUs (AMD EPYC, Intel Xeon).", "HSE06 relaxation in our DFT code (192 atoms): 273 s on 32 vCPUs (AMD EPYC).", "HSE06 single point with a search for lower states in our DFT code, 2 runs (191 to 192 atoms): 41 to 60 s each on one H200.", "HSE06 relaxation of a reaction's end in our DFT code (193 atoms): 261 s on 32 vCPUs (AMD EPYC).", "HSE06 relaxation of a reaction's end in our DFT code (193 atoms): 18 s on one H100.", "HSE06 elastic band in our DFT code (193 atoms): 164 s on one H100.", "HSE06 single point with a search for lower states in our DFT code, 3 runs (193 atoms): 42 to 43 s each on one H100.", "HSE06 relaxation of a reaction's end in our DFT code (191 atoms): 23 s on one H200.", "HISS single point with a search for lower states in our DFT code, 3 runs (193 atoms): 57 to 58 s each on one H100.", "HISS single point with a search for lower states in our DFT code, 2 runs (191 to 192 atoms): 61 to 71 s each on one H200.", "r²SCAN displacements of hydrogen in our DFT code, 3 runs (193 atoms): 645 to 1,381 s each on 16 vCPUs (Intel Xeon, Intel Xeon 6975P-C, Intel Xeon Platinum 8375C)."]}